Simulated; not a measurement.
{"formula": "ErTiGe", "space_group": "P4/nmm", "property": "optical response and colour of a metal", "method": {"name": "r²SCAN", "program": "our DFT code", "known_error": "In our tests on 21 metals, its reflectance near 633 nm missed the measured one by 4 percentage points in the median, but by 19 to 28 in copper, TiN and AuAl₂, and in an earlier test by 38 in VN."}, "notes": ["The spectrum is that of independent particles, without local fields or spin–orbit coupling. The free electrons' damping isn't calculated, but taken as 0.1 eV. The transitions between bands are smeared by 0.1 eV, and their lifetimes, which would smooth peaks and dips, are left out.", "A reflectance is a flat surface's at normal incidence, and the colour is that of its mirror reflection in daylight. They and ε are means over polarisations. The film is free-standing and has that mean ε, and the sunlight is AM1.5G. The sphere is far smaller than the wavelength, and a value for a range is a mean over photon energy. The dip is the lowest clear local minimum from 390 to 750 nm, and its place is only rough.", "These are the figures of the magnetic order that is given, and can change much with that order. The plasma energy and colour can be far off if the moments are false. The 4f electrons of Er are held in the core, so every transition from or to them is missing.", "The lowest plasmon is taken as the first energy at which ε₁ rises through zero with an ε₂ under 2, or under 5 if that zero is sharp. The strongest peak of energy loss can lie far higher. Over 8 eV ε₁ often grazes zero, so the plasmon can be many eV wide, and another zero could have counted. Its energy hasn't been tested against measurement.", "The remaining notes are on the crystal's structure and ground state.", "Er is calculated as trivalent, with its 4f electrons held in the core, so their moment and levels are left out. Its PAW file is pslibrary's, regenerated with an added f projector that was set by agreement with VASP.", "r²SCAN can give a metal moments that are too large, or that the real one lacks, and can choose the wrong order."], "caution": "The crystal's structure or ground state is in some doubt; see the notes after the results.", "values": {"unscreened_plasma_energy_of_free_electrons_eV": 2.82, "least_unscreened_plasma_energy_over_polarisations_eV": 1.63, "polarisation_of_plasmon_and_onset": "across c", "lowest_plasmon_eV": 15.92, "interband_onset_eV": null, "reflectance_percent": {"450 nm": 54, "550 nm": 47, "633 nm": 46, "650 nm": 44}, "permittivity_at_633_nm": {"ε1": 11, "ε2": 17}, "dip_in_reflectance": {"wavelength_nm": 700, "reflectance_percent": 41}, "interband_ε2": {"0.5 eV": 18, "0.75 eV": 17, "1 eV": 18, "1.25 eV": 21, "1.5 eV": 19, "2 eV": 18, "3 eV": 12, "5 eV": 7.9}, "colour_CIELAB": {"L*": 74, "a*": 2, "b*": -5, "C*": 5}, "sunlight_absorbed_by_an_opaque_piece_percent": 52, "daylight_through_a_10_nm_film_percent": 25, "width_of_hyperbolic_range_eV": 0.0, "absorption_of_a_small_sphere_in_water_um2_per_um3": {"400 to 700 nm": 14, "700 to 1350 nm": 5.5}, "mean_interband_ε2_from_800_to_2500_nm": 19}, "structure": {"origin_choice": 2, "cell": {"a": 4.015, "c": 7.628}, "sites": [["Er", "2c", 0.25, 0.25, 0.3473], ["Ti", "2a", 0.75, 0.25, 0], ["Ge", "2c", 0.25, 0.25, 0.7535]], "relaxed_in": "r²SCAN", "starting_structure": "a measured one from the Crystallography Open Database"}, "ground_state": {"method": "r²SCAN", "program": "our DFT code", "energy_above_hull_meV_per_atom": 0, "magnetic_order_without_4f_moments": "ferromagnetic"}, "notes_on_the_results": {"notes": ["The free electrons' plasma energy is 2.82 eV (3.3 across c and 1.6 along c). The plasmon is given for light polarised across c, where the crystal conducts best. That polarisation's ε₁ first rises through zero at 0.64 eV, but with an ε₂ of 20 that is too damped to count as a plasmon. The lowest zero that is sharp, or has little loss, is the plasmon at 15.92 eV.", "Up to 8 eV, the mean ε₂ of the transitions between bands has local peaks of 22 at 1.3 eV, 20 at 2.6 eV and 10 at 7.0 eV. For light polarised across c, the ε₂ of the transitions between bands is already over 1 at 0.3 eV, the lowest energy that is looked at, so no onset is given. A clear window, in which it stays under 1 just above the plasmon, is looked for only where the plasmon lies under 5 eV.", "At 633 nm, depending on the polarisation, it reflects 46% across c and 44% along c, a contrast of 2 points.", "Between 0.5 and 5 eV, a small sphere of it in water absorbs with its most prominent peak at 1.68 eV, where its cross-section for each volume is 8.8 μm² per μm³ and ε is 2.4 + 13i for the polarisation that absorbs most. By 5 eV that cross-section has risen further, to 50. The sphere's plasmon needs ε₁ near −3.5 and a small ε₂.", "From 2.92 eV to 3.34 eV, ε₁ is negative for one polarisation and positive for another, and that is the widest of several such stretches. But to count as hyperbolic it has to be larger in size than ε₂ in both, and no such range is 0.05 eV wide. Within that stretch it comes nearest at 3.26 eV, where ε is −0.98 + 9.3i across c and 1.0 + 9.0i along c.", "The remaining notes are on the crystal's structure and ground state.", "Learned potentials relaxed some other structures of this formula and put them higher, and DFT didn't calculate them, so one may still be lower."]}, "run_times": {"this_property": ["Our DFT code, r²SCAN single point with independent-particle optics (6 atoms, 1,024 k-points, 56 empty bands, spin-polarised): 19 min on 4 vCPUs (AMD EPYC)."]}}